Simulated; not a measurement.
{"formula": "Sr3Sc4O9", "space_group": "R3", "property": "second-order optical susceptibility", "method": {"name": "r²SCAN perturbation theory to third order, for the electrons at low frequency with the ions held", "program": "The DFT code, with our own scripts for the figures over directions", "known_error": "In our tests on 17 crystals with gaps over 1.5 eV in r²SCAN, a main entry was typically 15% from the one measured with infrared light and at worst 3 times it, in NaNO₂, and small entries were far rougher."}, "notes": ["The response has local fields but no excitons, and keeps r²SCAN's own gap, which is about 4.1 eV on its k-mesh, though a mesh can miss the band edges.", "d is half of χ⁽²⁾, in Voigt's notation with x along a and z along c. Symmetry, and Kleinman's at low frequency, gives the entries that aren't listed, and all change sign in the inverted crystal.", "A powder's d is Kurtz and Perry's root mean square over orientations, which ignores phase matching. The largest d is a size, without its sign.", "Miller's ratio is the powder's d over the cube of the mean linear susceptibility.", "The remaining notes are on the crystal's structure and ground state.", "The gap in r²SCAN is typically 20 to 30% too narrow, by our tests."], "values": {"powder_d_pm_per_V": 0.7, "largest_d_with_pump_and_harmonic_polarised_alike_pm_per_V": 0.98, "light_polarised_for_that_d": "at θ = 76° from z and φ = −7° from x", "d_pm_per_V": {"d11": -0.82, "d33": 0.75, "d22": -0.3, "d31": -0.29}, "refractive_indices_for_light_polarised": {"across c": 1.987, "along c": 2.033}, "miller_ratio_pm_per_V": 0.026}, "structure": {"cell": {"a": 5.671, "c": 23.6}, "sites": [["Sr", "3a", 0, 0, 0], ["Sr", "3a", 0, 0, 0.1686], ["Sr", "3a", 0, 0, 0.5774], ["Sc", "3a", 0, 0, 0.3029], ["Sc", "3a", 0, 0, 0.4276], ["Sc", "3a", 0, 0, 0.7415], ["Sc", "3a", 0, 0, 0.8669], ["O", "9b", 0.0127, 0.5733, 0.0294], ["O", "9b", 0.1068, 0.3347, 0.9182], ["O", "9b", 0.1151, 0.7735, 0.4763]], "relaxed_in": "r²SCAN", "starting_structure": "a calculated one from the Alexandria database"}, "ground_state": {"method": "r²SCAN", "program": "dft", "energy_above_hull_meV_per_atom": 39, "magnetic_order": "none"}, "run_times": {"this_property": ["r²SCAN DFPT Raman tensors and χ⁽²⁾ with their ground state (16 atoms, 3×3×3 k-mesh, 4×4×4 k-mesh for the density and further k-points of its own for the field's response): 63 s on 16 vCPUs (AMD EPYC)."]}}